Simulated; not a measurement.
{"formula": "MgNi6Ga5", "space_group": "Cmmm", "property": "orbital make-up of the electronic states", "method": {"name": "r²SCAN, with Löwdin's projections of the states", "program": "our DFT code", "known_error": "In our tests on 61 crystals, our DFT code and VASP agreed within 0.05 eV on a centre and 1 point on a share nine times in ten, but another choice of orbitals often changes a share by 10 to 60% of itself, and typically moves a centre by 0.1 eV, or by 0.3 for an early metal's d and 0.7 for a metal's p."}, "notes": ["Our DFT code projects the states on free atoms' orbitals, made orthogonal by Löwdin's method, and our own script averages over energy, so counts and shares are approximate.", "A shell's centre is the mean energy of the middle 80% of its filled states, over all its element's atoms, and its marks are the means around their 10% and 90% points. Its count includes its share of the bonds, so a formally empty shell has one too.", "Energies are from the Fermi level, and states are counted down to −12 eV, or −17 for Ga 4s and Ga 4p. A shell may have gaps between its marks, so its centre is a mean and needn't be a level. Weight in a distant band can pull a mark far out, and the centre too.", "Densities of states are of both spins, and are converged to about 5%, except beside narrow peaks and in dips. Those at the Fermi level are averaged over about 0.1 eV, so beside a steep edge they take in its tail.", "The rest of the states lies in shells that aren't named, such as most elements' outer s, or in no orbital, as between the atoms. Most metals' empty p shells aren't projected on, so their neighbours' counts and shares take in part of that weight."], "structure": {"cell": {"a": 4.099, "b": 12.348, "c": 5.761}, "sites": [["Mg", "2a", 0, 0, 0], ["Ni", "4l", 0, 0.5, 0.2659], ["Ni", "8n", 0, 0.1748, 0.253], ["Ga", "2d", 0, 0, 0.5], ["Ga", "4i", 0, 0.3393, 0], ["Ga", "4j", 0, 0.3356, 0.5]], "relaxed_in": "r²SCAN", "starting_structure": "a calculated one from the Alexandria database"}, "values": {"filled_shells": {"Ni 3d": {"electrons_per_atom": 9.0, "centre_eV": -2.1, "lower_mark_eV": -3.7, "upper_mark_eV": -0.9}, "Ga 4s": {"electrons_per_atom": 1.1, "centre_eV": -7.66, "lower_mark_eV": -10.6, "upper_mark_eV": -4.1}, "Ga 4p": {"electrons_per_atom": 2.5, "centre_eV": -4.44, "lower_mark_eV": -8.8, "upper_mark_eV": -1.3}}, "states_at_the_fermi_level_per_eV_per_atom": 0.43, "mean_states_per_eV_per_atom_in_ranges_from_the_fermi_level": {"−1.5 to 0 eV": 0.77, "−0.3 to 0 eV": 0.54, "0 to 0.3 eV": 0.37, "0 to 1.5 eV": 0.27}, "shares_at_the_fermi_level_percent": {"Ni 3d": 61, "Ga 4p": 25, "Ga 4s": 5, "the rest": 9}, "states_at_the_fermi_level_per_eV_per_atom_of_its_element": {"Ni 3d": 0.52, "Ga 4s": 0.049, "Ga 4p": 0.26}}, "ground_state": {"method": "r²SCAN", "program": "our DFT code", "energy_above_hull_meV_per_atom": 26, "magnetic_order": "none"}, "notes_on_the_results": {"notes": ["Within 1.5 eV of the Fermi level the density of states, per eV and atom and averaged over about 0.1 eV, is highest (2.61) at the lower end of that range. Within 1.5 eV of the Fermi level it is lowest (0.18) at the upper end of that range."]}, "run_times": {"this_property": ["Our DFT code, r²SCAN single point with density of states (12 atoms, 486 k-points, 3,468-point k-mesh for the density of states): 45 s on 16 vCPUs (AMD EPYC)."]}}